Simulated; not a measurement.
{"formula": "ScCu4P2", "space_group": "R-3m", "property": "plasma frequency and Fermi velocity", "method": {"name": "r²SCAN", "program": "The DFT code and BoltzTraP2 26.3.1", "known_error": "In our tests on 28 metals, its plasma frequencies missed the measured ones by 13% in the median and were mostly too high, most of all in the magnets Fe and FeSn, at 1.7 and 2.6 times the measured."}, "notes": ["BoltzTraP2 interpolated the bands from 266 irreducible k-points. The sums over the Fermi surface are at 300 K, without spin–orbit coupling. The plasma frequency is Drude's, unscreened. All electrons are taken to have one mean free path λ, which isn't calculated. Correlations that make electrons heavier are left out."], "values": {"plasma_frequency_eV": 4.07, "rms_fermi_velocity_1e5_m_per_s": 6.86, "resistivity_times_mean_free_path_1e-16_ohm_m2": 21.1, "lowest_plasma_frequency_eV": 3.76, "highest_plasma_frequency_eV": 4.62, "resistivity_times_mean_free_path_along_best_axis_1e-16_ohm_m2": 16.8, "resistivity_times_mean_free_path_along_worst_axis_1e-16_ohm_m2": 24.3}, "structure": {"cell": {"a": 3.923, "c": 21.097}, "sites": [["Sc", "3a", 0, 0, 0], ["Cu", "6c", 0, 0, 0.1474], ["Cu", "6c", 0, 0, 0.4288], ["P", "6c", 0, 0, 0.2586]], "relaxed_in": "r²SCAN", "starting_structure": "a calculated one from the Alexandria database"}, "ground_state": {"method": "r²SCAN", "program": "dft", "energy_above_hull_meV_per_atom": 62, "magnetic_order": "none"}, "notes_on_the_results": {"notes": ["The plasma frequency is 3.76 eV in the ab plane and 4.62 along c, with a root mean square of 4.07. On their own k-mesh, these sums have 0.18 states per eV and atom at the Fermi level.", "The resistivity times λ is 24.3 × 10⁻¹⁶ Ω m² in the ab plane and 16.8 along c, with a harmonic mean of 21.1.", "The remaining notes are on the crystal's structure and ground state.", "Another structure of this formula, one from Alexandria in space group P4_2/mnm, lies 54 meV per atom below the crystal."]}, "run_times": {"this_property": ["r²SCAN single point with band energies, 2 runs (7 atoms, 500 k-points): 19 s (bands at 98 k-points) and 24 s (bands at 266 k-points) on 4 vCPUs (Intel Xeon).", "r²SCAN single point with band energies (7 atoms, 500 k-points, bands at 320 k-points): 5 s on 16 vCPUs (AMD EPYC).", "BoltzTraP2, band interpolation and Boltzmann transport, 2 runs (7 atoms, 3 bands): 6 s (98 irreducible k-points) and 6 s (266 irreducible k-points) on 4 vCPUs (Intel Xeon).", "Together these used 5.0 vCPU-minutes."]}}